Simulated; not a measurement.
{"formula": "Ni4PdPt4", "space_group": "I4/mmm", "property": "relaxed structure and formation energy", "method": {"name": "r²SCAN", "program": "dft", "known_error": "On magnetic metals in our tests, it missed measured formation enthalpies by 0.08 eV per atom and volumes by 2% on average. Its competing phases and elements may have used any of our builds. Put on one zero, their energies agreed within 0.13 meV per atom in nine of ten, but about one magnetic run in fifty ended in another state."}, "notes": ["A learned potential took the relaxation's first steps, and DFT finished it. No distortion of lower symmetry was looked for, except any that an order of spins or orbitals brings, so the crystal may be unstable against one.", "The values with spin–orbit coupling rest on a further run, with no atom moved and the spins started along c. All the others leave it out.", "The hull is built from a list of measured and predicted phases of these elements, in the same method. Most of those were relaxed by a learned potential and then loosely by DFT, which in a few left the potential's cell as it was.", "In our tests the cohesive energies of 22 transition metals missed by 0.4 eV per atom on average, and a compound carries its elements' errors in proportion.", "The states at the Fermi level are averaged over about 0.1 eV.", "The formation energy is relative to ferromagnetic fcc Ni, fcc Pd (ferromagnetic in r²SCAN, unlike the real metal; the moments lower that metal by about 10 meV per Pd atom) and fcc Pt.", "Our list of phases has no other structure of this formula, so none was compared.", "r²SCAN can give a metal moments that are too large, or that the real one lacks, and can choose the wrong order."], "values": {"formation_energy_eV_per_atom": -0.062, "energy_above_hull_meV_per_atom": 56, "cohesive_energy_eV_per_atom": 5.11, "band_gap_eV": 0.0, "states_at_fermi_level_per_eV_per_atom": 0.76, "unenhanced_sommerfeld_coefficient_mJ_per_K2_per_mol_of_atoms": 1.79, "density_g_per_cm3": 15.35, "volume_Å3_per_atom": 13.48, "magnetic_order": "ferromagnetic", "kind_of_order_is_decided_in_this_method": true, "net_moment_μB_per_formula_unit": 4.77, "formation_energy_with_spin_orbit_eV_per_atom": -0.057, "band_gap_with_spin_orbit_eV": 0.0, "states_at_fermi_level_with_spin_orbit_per_eV_per_atom": 0.86, "dimensions_of_bonding": 3, "is_polar": false, "nearest_neighbours_Å": {"Ni–Ni": 2.47, "Ni–Pt": 2.62, "Pd–Pt": 2.72}, "neighbours": {"Ni": "5 Ni (1 at 2.47 and 4 at 2.60 Å), 6 Pt (2 at 2.62 and 4 at 2.73 Å) and 1 Pd at 2.73 Å [cuboctahedron]", "Pd": "8 Pt at 2.72 Å and 4 Ni at 2.73 Å [cuboctahedron]", "Pt": "6 Ni (2 at 2.62 and 4 at 2.73 Å), 4 Pt (2 at 2.62 and 2 at 2.72 Å) and 2 Pd at 2.72 Å [cuboctahedron]"}, "shortest_distances_of_other_pairs_Å": {"Pd–Pd": 3.85}, "lowest_mixture_of_other_formulas": [{"formula": "NiPt", "space_group": "P4/mmm", "share_of_atoms": 0.778, "formation_energy_eV_per_atom": -0.132, "structure_is_from": "the Materials Project"}, {"formula": "NiPd2Pt", "space_group": "P4mm", "share_of_atoms": 0.222, "formation_energy_eV_per_atom": -0.073, "structure_is_by_analogy": true}], "energy_above_that_mixture_meV_per_atom": 56}, "structure": {"cell": {"a": 7.942, "c": 3.847}, "sites": [["Ni", "8i", 0.3443, 0, 0], ["Pd", "2a", 0, 0, 0], ["Pt", "8h", 0.3289, 0.3289, 0]], "relaxed_in": "r²SCAN", "before_relaxation": {"source": "a calculated one from the Alexandria database", "space_group": "I4/mmm", "cell": {"a": 8.025, "c": 3.845}, "sites": [["Ni", "8i", 0.3438, 0, 0], ["Pd", "2a", 0, 0, 0], ["Pt", "8h", 0.3298, 0.3298, 0]]}}, "run_times": {"relaxation_and_ground_state": ["The learned potential PET-OMat, first guess at the structure, which DFT may not use (9 atoms): 7 s on 4 vCPUs (AMD EPYC).", "r²SCAN single point, 6 runs (9 atoms): from 14 s (81 k-points, spin-polarised) to 74 s (360 k-points, spin-polarised, light settings) on 4 vCPUs, summing to 3.0 min.", "r²SCAN single point, 12 runs (spin-polarised): from 11 s (18 atoms, 180 k-points, light settings) to 2.2 min (18 atoms, 648 k-points) on 16 vCPUs, summing to 7.8 min.", "r²SCAN relaxation, 2 runs (spin-polarised, 5 steps): 16 s (9 atoms, 320 k-points) and 96 s (18 atoms, 180 k-points) on 16 vCPUs (Intel Xeon).", "r²SCAN single point with band energies (9 atoms, 1,296 k-points, bands at 229 k-points, spin-polarised): 52 s on 16 vCPUs (Intel Xeon).", "r²SCAN single point with density of states (9 atoms, 192 k-points, 1,536-point k-mesh for the density of states, spin-polarised): 14 s on 16 vCPUs (AMD EPYC).", "r²SCAN+SOC single point with density of states (9 atoms, 192 k-points, 1,536-point k-mesh for the density of states): 78 s on 16 vCPUs (Intel Xeon).", "Together these used 3.4 vCPU-hours."]}}